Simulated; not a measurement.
{"formula": "Ag2Pd2RhO6", "space_group": "C2/m", "property": "relaxed structure and formation energy", "method": {"name": "r²SCAN", "program": "dft", "known_error": "On oxides and halides in our tests, it missed measured formation enthalpies by 0.07 eV per atom and volumes by 1% on average. Its competing phases and elements may have used any of our builds. Put on one zero, their energies agreed within 0.13 meV per atom in nine of ten, but about one magnetic run in fifty ended in another state."}, "notes": ["A learned potential took the relaxation's first steps, and DFT finished it. No distortion of lower symmetry was looked for, except any that an order of spins or orbitals brings, so the crystal may be unstable against one.", "The hull is built from a list of measured and predicted phases of these elements, in the same method. Most of those were relaxed by a learned potential and then loosely by DFT, which in a few left the potential's cell as it was.", "In our tests the cohesive energies of 22 transition metals missed by 0.4 eV per atom on average, and a compound carries its elements' errors in proportion.", "The states at the Fermi level are averaged over about 0.1 eV.", "A label such as O1 counts that element's sites, in the structure's order.", "The formation energy is relative to fcc Ag, fcc Pd (ferromagnetic in r²SCAN, unlike the real metal; the moments lower that metal by about 10 meV per Pd atom), fcc Rh and O₂ molecules.", "Our list of phases has no other structure of this formula, so none was compared.", "Without a U, r²SCAN can turn an insulating oxide or halide with moments into a metal.", "r²SCAN can give a metal moments that are too large, or that the real one lacks, and can choose the wrong order."], "caution": "Some of these results are doubtful; see the notes after them.", "structure": {"cell": {"a": 5.409, "b": 9.179, "c": 6.341, "beta": 102.64}, "sites": [["Ag", "4g", 0, 0.1657, 0], ["Pd", "4h", 0, 0.3368, 0.5], ["Rh", "2c", 0, 0, 0.5], ["O", "4i", 0.369, 0, 0.6605], ["O", "8j", 0.1196, 0.1671, 0.3353]], "relaxed_in": "r²SCAN", "before_relaxation": {"source": "a calculated one from the Alexandria database", "space_group": "C2/m", "cell": {"a": 5.473, "b": 9.392, "c": 6.419, "beta": 102.5}, "sites": [["Ag", "4g", 0, 0.1641, 0], ["Pd", "4h", 0, 0.3367, 0.5], ["Rh", "2c", 0, 0, 0.5], ["O", "4i", 0.3669, 0, 0.6591], ["O", "8j", 0.1207, 0.1658, 0.3362]]}}, "values": {"formation_energy_eV_per_atom": -0.482, "energy_above_hull_meV_per_atom": 97, "cohesive_energy_eV_per_atom": 3.79, "band_gap_eV": 0.0, "states_at_fermi_level_per_eV_per_atom": 0.41, "unenhanced_sommerfeld_coefficient_mJ_per_K2_per_mol_of_atoms": 0.97, "density_g_per_cm3": 6.78, "volume_Å3_per_atom": 13.97, "magnetic_order": "antiferromagnetic", "kind_of_order_is_decided_in_this_method": false, "net_moment_μB_per_formula_unit": 0.0, "dimensions_of_bonding": 3, "is_polar": false, "nearest_neighbours_Å": {"Pd–O": 2.02, "Rh–O": 2.03, "Ag–O": 2.08}, "neighbours": {"Ag": "2 O at 2.08 Å (179° apart) and 3 Ag (1 at 3.04 and 2 at 3.12 Å)", "Pd": "6 O (2 at 2.02, 2 at 2.06 and 2 at 2.09 Å) [PdO₆ octahedron, angles 81 to 100°]", "Rh": "6 O (2 at 2.03 and 4 at 2.04 Å) [RhO₆ octahedron, angles 82 to 98°]", "O1": "2 Pd at 2.02 Å and 1 Rh at 2.03 Å", "O2": "1 Rh at 2.04 Å, 2 Pd at 2.06 and 2.09 Å and 1 Ag at 2.08 Å"}, "shortest_distances_of_other_pairs_Å": {"Pd–Pd": 3.0, "Pd–Rh": 3.09, "Ag–Rh": 3.52, "Ag–Pd": 3.54}, "lowest_mixture_of_other_formulas": [{"formula": "AgPdO2", "space_group": "P2/m", "share_of_atoms": 0.727, "formation_energy_eV_per_atom": -0.437, "structure_is_from": "the Materials Project"}, {"formula": "RhO2", "space_group": "P4_2/mnm", "share_of_atoms": 0.273, "formation_energy_eV_per_atom": -0.956, "structure_is_from": "the Materials Project"}], "energy_above_that_mixture_meV_per_atom": 97}, "notes_on_the_results": {"notes": ["Through its 6 O, Pd shares edges with 3 Pd and 3 Rh. Through its 6 O, Rh shares edges with 6 Pd. That count leaves out Ag.", "The magnetic order is undecided, since the lowest states are too close to rank with confidence."]}, "run_times": {"relaxation_and_ground_state": ["The learned potential PET-MAD, first guess at the structure, which DFT may not use (11 atoms): 16 s on 4 vCPUs (AMD EPYC).", "r²SCAN single point, 5 runs (11 atoms): from 8 s (180 k-points, light settings) to 21 s (63 k-points, spin-polarised) on 4 vCPUs (AMD EPYC), summing to 57 s.", "r²SCAN single point, 13 runs: from 6 s (11 atoms, 192 k-points, spin-polarised, light settings) to 53 s (22 atoms, 336 k-points, spin-polarised) on 16 vCPUs (AMD EPYC), summing to 3.8 min.", "r²SCAN relaxation, 4 runs (spin-polarised): from 28 s (11 atoms, 240 k-points, 7 steps) to 35 s (22 atoms, 120 k-points, 5 steps) on 16 vCPUs (AMD EPYC), summing to 2.0 min.", "r²SCAN single point with band energies (22 atoms, 336 k-points, bands at 241 k-points, spin-polarised): 67 s on 16 vCPUs (AMD EPYC).", "Together these used 1.9 vCPU-hours."]}}